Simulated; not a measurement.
{"formula": "Rb3Na2NpO6", "space_group": "C2/m", "property": "relaxed structure and formation energy", "method": {"name": "r²SCAN", "program": "dft", "known_error": "On compounds of Pa to Cm in our tests, with or without rVV10, it missed over 50 measured formation enthalpies by 0.07 to 0.08 eV per atom and 147 volumes by 2.2% on average."}, "notes": ["A learned potential took the relaxation's first steps, and DFT finished it. No distortion of lower symmetry was looked for, except any that an order of spins or orbitals brings, so the crystal may be unstable against one.", "The values with spin–orbit coupling rest on a further run, with no atom moved. All the others leave it out. With Pa to Cm we haven't tested the coupling's effect on the formation energy against measurement, and it can differ much between functionals and between programs.", "The hull is built from a list of measured and predicted phases of these elements, in the same method. Most of those were relaxed by a learned potential and then loosely by DFT, which in a few left the potential's cell as it was.", "In our tests the cohesive energies of Th to Cm missed by up to 1 eV per atom.", "A label such as Rb1 counts that element's sites, in the structure's order.", "The formation energy is relative to bcc Rb, bcc Na, α-Np and O₂ molecules.", "Our list of phases has no other structure of this formula, so none was compared.", "Neptunium has no stable isotope, so this crystal is radioactive.", "Where empty 5f levels set the gap, that in r²SCAN can be far narrower than a hybrid functional's, and we haven't tested it against measurement.", "With spin–orbit coupling a gap in r²SCAN is usually too narrow, so it needn't be nearer the real one than the gap without."], "structure": {"cell": {"a": 6.069, "b": 10.518, "c": 6.609, "beta": 106.95}, "sites": [["Rb", "2a", 0, 0, 0], ["Rb", "4g", 0, 0.3205, 0], ["Na", "4h", 0, 0.1665, 0.5], ["Np", "2d", 0, 0.5, 0.5], ["O", "4i", 0.2909, 0, 0.6916], ["O", "8j", 0.1995, 0.3625, 0.68]], "relaxed_in": "r²SCAN", "before_relaxation": {"source": "a calculated one from the Alexandria database", "space_group": "C2/m", "cell": {"a": 6.175, "b": 10.711, "c": 6.662, "beta": 107.21}, "sites": [["Rb", "2a", 0, 0, 0], ["Rb", "4g", 0, 0.3222, 0], ["Na", "4h", 0, 0.1666, 0.5], ["Np", "2d", 0, 0.5, 0.5], ["O", "4i", 0.2936, 0, 0.6909], ["O", "8j", 0.1986, 0.3639, 0.6808]]}}, "values": {"formation_energy_eV_per_atom": -2.176, "energy_above_hull_meV_per_atom": 30, "cohesive_energy_eV_per_atom": 4.33, "band_gap_eV": 1.56, "gap_is_direct": false, "least_direct_gap_eV": 1.57, "density_g_per_cm3": 5.23, "volume_Å3_per_atom": 16.81, "magnetic_order": "none", "formation_energy_with_spin_orbit_eV_per_atom": -2.21, "band_gap_with_spin_orbit_eV": 1.19, "least_direct_gap_with_spin_orbit_eV": 1.2, "dimensions_of_bonding": 3, "is_polar": false, "nearest_neighbours_Å": {"Np–O": 2.03, "Na–O": 2.47, "Rb–O": 2.76}, "neighbours": {"Rb1": "6 O (4 at 2.76 and 2 at 3.06 Å)", "Rb2": "6 O (2 at 2.76, 2 at 2.80 and 2 at 3.04 Å)", "Na": "6 O (2 at 2.47, 2 at 2.51 and 2 at 2.55 Å)", "Np": "6 O (4 at 2.03 and 2 at 2.04 Å) [NpO₆ octahedron]", "O1": "1 Np at 2.04 Å, 2 Na at 2.55 Å and 3 Rb (2 at 2.80 and 1 at 3.06 Å)", "O2": "1 Np at 2.03 Å, 2 Na at 2.47 and 2.51 Å and 3 Rb (2 at 2.76 and 1 at 3.04 Å)"}, "shortest_distances_of_other_pairs_Å": {"Rb–Rb": 3.37, "Na–Na": 3.5, "Na–Np": 3.5, "Rb–Na": 3.68, "Rb–Np": 3.78}, "lowest_mixture_of_other_formulas": [{"formula": "Rb5NpO6", "space_group": "C2/m", "share_of_atoms": 0.6, "formation_energy_eV_per_atom": -2.163, "structure_is_by_analogy": true}, {"formula": "Na5NpO6", "space_group": "C2/m", "share_of_atoms": 0.4, "formation_energy_eV_per_atom": -2.271, "structure_is_from": "the Materials Project"}], "energy_above_that_mixture_meV_per_atom": 30}, "notes_on_the_results": {"notes": ["Through its 6 O, Na shares edges with 3 Na and 3 Np. Through its 6 O, Np shares edges with 6 Na. That count leaves out Rb.", "No moments survive from a start with parallel spins.", "The band gap is indirect, from the zone-boundary point k = (0, 1, 0) to the zone-boundary point k = (0, 1, 0.5). The least direct gap lies at the zone-boundary point k = (0, 1, 0). Here k is in the reciprocal axes of the conventional cell."]}, "run_times": {"relaxation_and_ground_state": ["The learned potential PET-OMat, first guess at the structure, which DFT may not use (12 atoms): 9 s on 4 vCPUs (AMD EPYC).", "r²SCAN single point, 3 runs (12 atoms): from 5 s (30 k-points) to 19 s (45 k-points, spin-polarised) on 4 vCPUs (Intel Xeon), summing to 42 s.", "r²SCAN single point (12 atoms, 45 k-points, spin-polarised): 26 s on 16 vCPUs (Intel Xeon).", "r²SCAN relaxation (12 atoms, 45 k-points, 7 steps): 34 s on 4 vCPUs (Intel Xeon).", "r²SCAN single point with band energies (12 atoms, 48 k-points, bands at 118 k-points): 8 s on 16 vCPUs (AMD EPYC).", "r²SCAN single point with band energies (12 atoms, 48 k-points, bands at 49 k-points): 17 s on 4 vCPUs (Intel Xeon).", "r²SCAN+SOC single point with band energies, 2 runs (12 atoms, 30 k-points): 14 s (bands at 11 k-points) and 2.4 min (with a search for the band edges over many further k-points) on 16 vCPUs (Intel Xeon).", "Together these used 58 vCPU-minutes."]}}